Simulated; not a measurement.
{"material": "amorphous SiO₂/largely crystalline HfO₂ with an oxide layer of 50% Ga and 50% Mo", "family": "dipole layers between amorphous silica and largely crystalline hafnia", "design": {"dopant": "Ga", "codopant": "Mo", "share": 50}, "added_cations_1e14_per_cm2": {"Ga": 3.63, "Mo": 3.63}, "method": "Learned potentials made this structure. NEP89 quenched the two films, and PET-MAD relaxed them, and then, with every mass set to 25 u, melted the middle of the stack at 5000 K, held it at 3200 K for 4.5 ps, cooled it to 1400 K in 9 ps and then to 100 K, and relaxed it. r²SCAN at 500 eV (PAW, Γ point, dipole correction) then relaxed it for up to 12 steps, towards 0.12 eV/Å. Atoms tagged 0 stayed where the potentials put them, and those tagged 2 moved as one body. The undoped stacks' and crystalline oxides' values were calculated beforehand in the DFT code, with the same PAW files. A threshold shift is the vacuum step of a blank, which is the same stack with a layer of HfO₂, less this stack's.", "check_against_measurements": "This method missed its check: for six elements, differences between mean shifts were 0.32 V off, where 0.25 was allowed and predicting no change gives 0.44. That supports a large change's direction, and not its size. The other quantities are unchecked. No measured shift was compared for Ga. No measured shift was compared for Mo.", "limits": "There is no silicon channel, gate metal or fixed charge, and the layer was put at the interface by hand. The potentials have no explicit long-range electrostatics. PET-MAD's energies favour large dipoles more than r²SCAN's do, so it probably exaggerates differences between layers. The slab's free faces can set its gap. The melt's height is fixed by an assumed volume for each oxide, which the added thickness mostly repeats.", "note": "This is one small glass. Its step scatters from glass to glass by 0.6 to 1.2 V, depending on the layer, so only the mean of many is a prediction. A state's shares are as the DFT code divides it among the atoms, and another division would give other shares.", "zero_of_the_shifts": "The blank only adds HfO₂ to HfO₂, which should shift nothing, yet its vacuum step lies 0.26 ± 0.05 V from that of the stack with no layer, for an unknown cause. So the zero of these shifts is unsure by about that much, and those from the blank were mostly more negative than the measured ones.", "threshold_shift_of_all_cells_V": {"mean": -0.004, "standard_error": 0.075, "cells": 128, "mean_from_the_stack_with_no_layer": 0.261}, "r2SCAN": {"vacuum_step_hafnia_less_silica_eV": -1.315, "slab_gap_eV": 2.301, "highest_filled_state_shares": {"O": 0.95, "Si": 0.0, "Hf": 0.01, "Mo": 0.01, "Ga": 0.02}, "lowest_empty_state_shares": {"O": 0.37, "Si": 0.0, "Hf": 0.05, "Mo": 0.57, "Ga": 0.01}, "threshold_shift_V": 0.26, "largest_force_left_eV_per_angstrom": 0.094, "dopants": {"Ga": {"effective_coordination_number": 3.71, "oxygen_bond_angstrom": 1.843, "share_of_its_oxygens_on_Si": 0.36, "share_of_its_oxygens_on_Hf": 0.43}, "Mo": {"effective_coordination_number": 4.11, "oxygen_bond_angstrom": 1.803, "share_of_its_oxygens_on_Si": 0.06, "share_of_its_oxygens_on_Hf": 0.56}}, "Si_O_Si_bridges": 44, "oxygens_on_one_Si": 8, "O_O_bonds": 0}, "structure_from_the_learned_potentials": {"cell_angstrom": [10.5, 10.5, 30.0], "elements": "O Si O O O Si Si Si Si O O Si O O Si O O Si O O O Si O O O O O Si Si Si O O O O O Si O Si O Si O O O Si Si O O O Si Si O O Si O Si O O O O O O Si O O Si O O O O O O Si Hf O O Hf O Hf O Hf O O Hf O Hf O O O O O Hf Hf Hf O O Hf O O O Hf O Hf O Hf O O O O Hf Hf Hf Hf O Hf O O O Hf O O O O O Hf O Hf O O O O Hf O O O O Hf O O O O O Hf O O O O O O O Mo O O O Mo O O Ga O O O O Mo Mo Ga O O Ga O Ga O", "tags": "00010110100001111010110111100011010001011100000110011110100001100101011122221121112222111111222122112222111122111222211221212211111221112122221111111111111111111111111111", "positions_angstrom": [[9.705, 2.914, 5.38], [5.353, 4.503, 6.791], [2.316, 9.972, 5.904], [6.189, 3.518, 10.673], [0.91, 6.389, 7.72], [9.552, 6.385, 11.903], [3.054, 8.963, 10.465], [0.956, 6.766, 6.121], [2.071, 7.252, 12.562], [6.154, 0.969, 7.986], [7.594, 1.298, 5.818], [10.492, 2.656, 8.53], [0.578, 3.699, 7.435], [7.522, 8.5, 10.596], [4.867, 2.598, 11.052], [2.098, 7.625, 9.938], [1.953, 10.148, 10.351], [9.18, 1.547, 6.156], [4.539, 9.696, 10.111], [6.654, 5.392, 6.411], [1.215, 3.597, 11.852], [8.576, 10.244, 15.955], [1.204, 1.643, 8.908], [9.281, 0.369, 17.298], [8.431, 7.258, 12.74], [4.923, 1.494, 12.194], [9.429, 4.767, 12.145], [7.882, 5.614, 7.417], [3.874, 9.891, 6.441], [2.011, 6.292, 8.906], [0.488, 7.042, 12.223], [6.48, 6.158, 10.129], [5.508, 2.968, 6.274], [2.725, 5.813, 12.226], [10.183, 0.298, 5.807], [0.75, 9.684, 6.37], [4.953, 0.424, 5.738], [7.754, 7.128, 9.741], [9.308, 1.839, 7.755], [2.424, 4.525, 11.318], [9.897, 0.32, 10.028], [3.747, 3.682, 11.375], [0.666, 5.363, 5.298], [6.073, 1.426, 6.42], [3.725, 6.947, 6.603], [9.153, 5.271, 6.572], [5.13, 4.514, 8.412], [2.001, 4.956, 9.784], [10.157, 3.463, 11.491], [10.303, 4.247, 6.113], [4.221, 5.457, 6.146], [9.93, 3.333, 9.896], [0.848, 0.13, 9.319], [7.481, 0.804, 11.176], [6.324, 4.641, 9.533], [3.804, 10.355, 8.005], [9.365, 0.712, 14.925], [2.442, 7.147, 5.667], [4.506, 8.368, 6.366], [0.769, 9.697, 8.003], [0.193, 8.203, 5.904], [7.981, 8.736, 12.17], [6.857, 9.356, 13.196], [7.91, 7.113, 8.067], [4.909, 0.551, 8.955], [2.759, 8.909, 16.482], [7.689, 4.542, 8.638], [4.435, 1.884, 9.66], [3.37, 6.848, 8.2], [3.014, 8.468, 12.022], [9.185, 6.577, 10.321], [9.054, 0.618, 11.356], [0.884, 6.533, 24.264], [0.875, 2.531, 22.695], [0.883, 5.056, 22.88], [4.381, 1.279, 24.276], [9.844, 9.05, 21.047], [9.329, 7.004, 16.999], [2.633, 5.382, 24.696], [9.846, 10.359, 19.175], [6.104, 3.766, 21.086], [6.94, 10.168, 15.965], [6.131, 3.942, 23.17], [6.133, 0.13, 24.702], [0.88, 1.276, 24.275], [7.879, 10.309, 22.881], [5.692, 1.181, 20.389], [1.726, 3.516, 16.671], [2.553, 8.896, 21.073], [4.409, 6.415, 19.264], [5.852, 6.244, 17.82], [0.743, 2.501, 20.533], [7.882, 6.532, 24.266], [4.378, 7.78, 22.688], [0.881, 10.311, 22.874], [8.599, 4.846, 19.719], [2.63, 2.572, 24.65], [7.877, 2.532, 22.69], [9.385, 8.261, 18.626], [6.619, 8.332, 15.333], [6.134, 7.822, 24.643], [7.881, 1.28, 24.274], [4.382, 10.307, 22.887], [2.631, 3.94, 23.174], [9.776, 3.827, 21.077], [3.283, 1.033, 17.794], [5.776, 4.404, 17.192], [7.644, 2.624, 16.281], [6.131, 9.194, 23.171], [9.63, 9.196, 23.16], [4.538, 2.707, 20.61], [0.082, 1.989, 16.421], [8.848, 8.655, 15.678], [4.382, 6.527, 24.271], [2.625, 7.825, 24.641], [9.624, 2.576, 24.652], [7.877, 7.782, 22.681], [0.764, 7.667, 20.533], [7.898, 10.165, 19.792], [9.632, 5.387, 24.694], [4.381, 5.056, 22.88], [1.804, 6.241, 18.372], [9.632, 7.827, 24.631], [4.257, 7.877, 20.604], [4.378, 2.528, 22.691], [2.63, 9.193, 23.166], [10.001, 3.253, 15.018], [3.852, 3.891, 18.976], [0.339, 6.402, 15.958], [7.392, 6.731, 16.432], [8.025, 8.13, 20.392], [9.633, 0.132, 24.692], [6.132, 5.38, 24.694], [9.332, 5.268, 18.016], [6.095, 8.573, 21.009], [7.617, 1.644, 20.655], [2.627, 0.13, 24.695], [7.02, 2.031, 13.855], [7.881, 5.059, 22.878], [0.884, 7.781, 22.677], [6.128, 2.573, 24.645], [9.63, 3.944, 23.175], [7.203, 6.47, 19.363], [1.225, 9.347, 19.014], [4.568, 2.454, 15.53], [4.107, 9.376, 19.133], [3.323, 6.006, 16.147], [9.25, 9.771, 12.259], [0.665, 1.458, 18.673], [2.565, 5.042, 19.51], [1.589, 1.119, 15.658], [9.706, 1.184, 20.753], [2.426, 6.333, 20.867], [2.729, 10.471, 19.074], [9.591, 6.529, 20.629], [2.703, 1.145, 20.438], [2.96, 2.146, 16.23], [5.198, 7.816, 16.756], [4.801, 8.216, 14.376], [6.482, 4.582, 14.547], [7.972, 2.966, 19.307], [3.449, 7.721, 15.496], [6.183, 3.37, 15.701], [6.45, 0.721, 12.726], [2.612, 3.682, 21.105], [9.578, 2.043, 12.167], [8.752, 2.314, 14.17], [1.072, 4.079, 19.243], [1.604, 5.328, 16.574], [2.181, 7.515, 14.168]]}, "structure_after_r2SCAN": {"cell_angstrom": [10.5, 10.5, 30.0], "elements": "O Si O O O Si Si Si Si O O Si O O Si O O Si O O O Si O O O O O Si Si Si O O O O O Si O Si O Si O O O Si Si O O O Si Si O O Si O Si O O O O O O Si O O Si O O O O O O Si Hf O O Hf O Hf O Hf O O Hf O Hf O O O O O Hf Hf Hf O O Hf O O O Hf O Hf O Hf O O O O Hf Hf Hf Hf O Hf O O O Hf O O O O O Hf O Hf O O O O Hf O O O O Hf O O O O O Hf O O O O O O O Mo O O O Mo O O Ga O O O O Mo Mo Ga O O Ga O Ga O", "tags": "00010110100001111010110111100011010001011100000110011110100001100101011122221121112222111111222122112222111122111222211221212211111221112122221111111111111111111111111111", "positions_angstrom": [[9.705, 2.914, 5.38], [5.353, 4.503, 6.791], [2.316, 9.972, 5.904], [6.211, 3.513, 10.667], [0.91, 6.389, 7.72], [9.574, 6.374, 11.895], [3.054, 8.96, 10.463], [0.956, 6.766, 6.121], [2.084, 7.247, 12.578], [6.154, 0.969, 7.986], [7.594, 1.298, 5.818], [10.492, 2.656, 8.53], [0.578, 3.699, 7.435], [7.541, 8.491, 10.585], [4.891, 2.603, 11.055], [2.097, 7.632, 9.927], [1.961, 10.153, 10.351], [9.18, 1.547, 6.156], [4.542, 9.693, 10.106], [6.654, 5.392, 6.411], [1.246, 3.563, 11.834], [8.711, 10.153, 15.916], [1.204, 1.643, 8.908], [9.448, 0.261, 17.246], [8.446, 7.242, 12.724], [4.967, 1.518, 12.212], [9.473, 4.758, 12.144], [7.882, 5.614, 7.417], [3.874, 9.891, 6.441], [2.011, 6.292, 8.906], [0.501, 7.05, 12.225], [6.489, 6.154, 10.132], [5.508, 2.968, 6.274], [2.722, 5.8, 12.244], [10.183, 0.298, 5.807], [0.75, 9.684, 6.37], [4.953, 0.424, 5.738], [7.766, 7.117, 9.737], [9.308, 1.839, 7.755], [2.441, 4.519, 11.318], [9.901, 0.305, 10.014], [3.782, 3.703, 11.365], [0.666, 5.363, 5.298], [6.073, 1.426, 6.42], [3.725, 6.947, 6.603], [9.153, 5.271, 6.572], [5.13, 4.514, 8.412], [2.007, 4.964, 9.793], [10.184, 3.447, 11.486], [10.303, 4.247, 6.113], [4.221, 5.457, 6.146], [9.936, 3.338, 9.893], [0.856, 0.128, 9.316], [7.495, 0.798, 11.153], [6.327, 4.64, 9.53], [3.804, 10.355, 8.005], [9.49, 0.624, 14.881], [2.442, 7.147, 5.667], [4.506, 8.368, 6.366], [0.769, 9.697, 8.003], [0.193, 8.203, 5.904], [7.997, 8.72, 12.156], [6.876, 9.336, 13.179], [7.91, 7.113, 8.067], [4.909, 0.551, 8.955], [2.821, 8.839, 16.536], [7.689, 4.542, 8.638], [4.44, 1.877, 9.676], [3.37, 6.848, 8.2], [3.021, 8.454, 12.016], [9.198, 6.559, 10.316], [9.066, 0.607, 11.34], [0.97, 6.373, 24.223], [0.962, 2.371, 22.655], [0.97, 4.896, 22.839], [4.468, 1.119, 24.236], [9.931, 8.898, 21.001], [9.402, 6.879, 16.932], [2.72, 5.223, 24.655], [9.962, 10.209, 19.126], [6.191, 3.638, 21.039], [7.075, 10.119, 15.966], [6.218, 3.782, 23.129], [6.22, -0.029, 24.662], [0.966, 1.116, 24.235], [7.966, 10.15, 22.841], [5.803, 1.048, 20.359], [1.873, 3.426, 16.631], [2.641, 8.74, 21.043], [4.493, 6.292, 19.213], [5.926, 6.155, 17.765], [0.84, 2.371, 20.5], [7.968, 6.372, 24.226], [4.465, 7.62, 22.648], [0.968, 10.151, 22.834], [8.671, 4.714, 19.664], [2.717, 2.413, 24.61], [7.963, 2.372, 22.65], [9.45, 8.134, 18.553], [6.677, 8.302, 15.333], [6.221, 7.662, 24.603], [7.967, 1.121, 24.234], [4.469, 10.147, 22.847], [2.718, 3.781, 23.134], [9.856, 3.681, 21.03], [3.423, 0.942, 17.796], [5.914, 4.305, 17.169], [7.829, 2.549, 16.244], [6.218, 9.034, 23.131], [9.717, 9.037, 23.12], [4.634, 2.564, 20.563], [0.23, 1.887, 16.368], [8.944, 8.565, 15.63], [4.469, 6.367, 24.23], [2.712, 7.665, 24.601], [9.71, 2.417, 24.612], [7.964, 7.622, 22.641], [0.86, 7.52, 20.506], [8.005, 10.028, 19.734], [9.719, 5.227, 24.653], [4.467, 4.896, 22.84], [1.898, 6.108, 18.31], [9.718, 7.668, 24.591], [4.346, 7.744, 20.554], [4.465, 2.368, 22.65], [2.717, 9.033, 23.126], [10.172, 3.153, 14.953], [3.934, 3.744, 18.934], [0.418, 6.263, 15.902], [7.449, 6.661, 16.376], [8.109, 7.996, 20.329], [9.719, -0.027, 24.651], [6.218, 5.221, 24.654], [9.371, 5.145, 17.951], [6.184, 8.424, 20.967], [7.728, 1.503, 20.61], [2.714, -0.03, 24.654], [7.121, 1.942, 13.87], [7.968, 4.9, 22.838], [0.97, 7.622, 22.637], [6.215, 2.413, 24.605], [9.716, 3.784, 23.134], [7.275, 6.341, 19.311], [1.321, 9.197, 19.005], [4.734, 2.336, 15.545], [4.193, 9.255, 19.108], [3.436, 5.953, 16.093], [9.258, 9.762, 12.244], [0.837, 1.291, 18.661], [2.642, 4.901, 19.457], [1.744, 1.014, 15.648], [9.813, 1.038, 20.702], [2.509, 6.166, 20.825], [2.818, 10.36, 19.042], [9.672, 6.391, 20.559], [2.824, 0.989, 20.436], [3.112, 2.048, 16.233], [5.273, 7.766, 16.744], [4.849, 8.238, 14.391], [6.642, 4.48, 14.533], [8.086, 2.813, 19.253], [3.512, 7.697, 15.496], [6.342, 3.27, 15.685], [6.481, 0.702, 12.71], [2.709, 3.532, 21.062], [9.608, 2.023, 12.149], [8.854, 2.241, 14.175], [1.145, 3.943, 19.206], [1.733, 5.244, 16.519], [2.221, 7.518, 14.182]]}, "run_times": ["melt and quench of 2 cells with the learned potential PET-MAD, 64 runs (170 atoms): 2,516 to 6,238 s each on 4 vCPUs (AMD EPYC, Intel Xeon).", "r²SCAN relaxation, 128 runs (170 atoms): 104 to 777 s each on 16 vCPUs (AMD EPYC, Intel Xeon).", "HSE06 single point, 4 runs (170 atoms): 717 to 987 s each on 16 vCPUs (AMD EPYC, Intel Xeon)."]}